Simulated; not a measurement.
{"formula": "PbUF6", "space_group": "Fm-3m", "property": "orbital make-up of the electronic states", "method": {"name": "r²SCAN+U (U = 1 eV on uranium), with Löwdin's projections of the states", "program": "dft", "known_error": "We haven't tested it with a U on an f shell, and without a U another choice of orbitals often changes a share by 10 to 60% of itself, and typically moves a centre by 0.1 eV, or by 0.3 for an early metal's d and 0.7 for a metal's p."}, "notes": ["The DFT code projects the states on free atoms' orbitals, made orthogonal by Löwdin's method, and our own script averages over energy, so counts and shares are approximate.", "A shell's centre is the mean energy of the middle 80% of its filled states, over all its element's atoms, and its marks are the means around their 10% and 90% points. Its count includes its share of the bonds, so a formally empty shell has one too.", "What a shell has below the lowest energy that is counted, as in the 2s bands of N, O and F, is left out, so its count can be short.", "Energies are from the valence-band top, and states are counted down to −12 eV, or −17 for Pb 6s. A shell may have gaps between its marks, so its centre is a mean and needn't be a level. Weight in a distant band can pull a mark far out, and the centre too.", "The U lowers the filled states of the shell that it acts on and raises the empty ones, so these figures depend on its size.", "In reality the 5f states of U are much changed by spin–orbit coupling and by correlation, which are left out, so their figures are only a rough guide.", "The shares of the highest filled and the lowest empty state are means over any states that are degenerate with them. Those within 0.3 eV can differ, since a flatter band nearby can outweigh that state.", "The rest of the states lies in shells that aren't named, such as most elements' outer s, or in no orbital, as between the atoms. Most metals' empty p shells aren't projected on, so their neighbours' counts and shares take in part of that weight.", "The d shell of U is wide enough to take in part of the neighbours' states, so its weight in the filled states can be too high.", "These states are calculated without spin–orbit coupling, which would split Pb 6p.", "The remaining notes are on the crystal's structure and ground state.", "The ground state's moments on uranium are the spins alone, without the orbital moments that spin–orbit coupling brings. The real moments on uranium, and their order, may be quite different, or they may vanish.", "In our tests on UO₂, CeO₂ and CeF₃, the gap in r²SCAN+U was about 1 to 3 eV too narrow (against the measured gaps in Chen and Kaltsoyannis, J. Phys. Chem. C 126, 11426, 2022; Lukens et al., Chemical Science, 2023; and Itoh et al., Journal of Luminescence, 2009).", "With spin–orbit coupling a gap in r²SCAN+U is usually too narrow, so it needn't be nearer the real one than the gap without.", "r²SCAN+U can choose the wrong magnetic order, or give one to a crystal that really has none."], "caution": "The crystal's structure or ground state is in some doubt; see the notes after the results.", "structure": {"cell": {"a": 9.288}, "sites": [["Pb", "4a", 0, 0, 0], ["U", "4b", 0.5, 0.5, 0.5], ["F", "24e", 0.2643, 0, 0]], "relaxed_in": "r²SCAN+U (U = 1 eV on uranium)", "starting_structure": "a calculated one, made by putting other elements into a structure from the Materials Project or the Crystallography Open Database and relaxing it with the learned potential PET-OMat"}, "values": {"filled_shells": {"Pb 6s": {"electrons_per_atom": 1.9, "centre_eV": -6.39, "lower_mark_eV": -8.6, "upper_mark_eV": -2.7}, "Pb 6p": {"electrons_per_atom": 0.6, "centre_eV": -5.79, "lower_mark_eV": -6.5, "upper_mark_eV": -4.7}, "U 6d": {"electrons_per_atom": 1.1, "centre_eV": -5.5, "lower_mark_eV": -6.4, "upper_mark_eV": -4.9}, "U 5f": {"electrons_per_atom": 2.7, "centre_eV": -1.21, "lower_mark_eV": -5.1, "upper_mark_eV": 0.0}, "F 2p": {"electrons_per_atom": 5.5, "centre_eV": -4.91, "lower_mark_eV": -6.1, "upper_mark_eV": -4.2}}, "shares_within_0.3_eV_of_the_valence_band_top_percent": {"U 5f": 93, "F 2p": 6, "the rest": 1}, "shares_within_0.3_eV_of_the_conduction_band_bottom_percent": {"U 5f": 89, "F 2p": 6, "Pb 6p": 2, "the rest": 2}, "shares_of_the_highest_filled_state_percent": {"U 5f": 92, "F 2p": 8, "the rest": 1}, "shares_of_the_lowest_empty_state_percent": {"U 5f": 88, "F 2p": 5, "Pb 6p": 4, "the rest": 3}, "other_spins_edge_below_the_valence_band_top_eV": 2.33, "other_spins_edge_above_the_conduction_band_bottom_eV": 0.7, "top_and_bottom_have_opposite_spins": false}, "ground_state": {"method": "r²SCAN+U", "program": "dft", "energy_above_hull_meV_per_atom": 99, "magnetic_order": "ferromagnetic", "kind_of_order_is_decided_in_this_method": false}, "notes_on_the_results": {"notes": ["The remaining notes are on the crystal's structure and ground state.", "The crystal lies 99 meV per atom above another structure of this formula, one built by analogy with a form of PbZrF₆, in space group Cmme.", "The magnetic order is undecided, since the lowest states are too close to rank with confidence.", "The gap depends on the order: in r²SCAN+U and on the same k-points, another state, with opposed spins and no net moment, has a gap that is 0.08 eV wider.", "An order of the f orbitals strains the crystal by up to 2.1% and shifts atoms by up to 0.01 Å, which is averaged out in the structure that is given.", "The electrons with a U may settle in several states, and this is the lowest that a search found in this cell. An order of f orbitals can distort a crystal far more here than it really does."]}, "run_times": {"this_property": ["r²SCAN+U single point with density of states (8 atoms, 5×5×5 k-mesh, 11×11×11 k-mesh for the density of states, spin-polarised): 25 s on 16 vCPUs (Intel Xeon)."]}}